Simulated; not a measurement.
{"formula": "Cs6H5F", "space_group": "C2/m", "property": "relaxed structure and formation energy", "method": {"name": "r²SCAN+rVV10", "program": "dft"}, "notes": ["A learned potential took the relaxation's first steps, and DFT finished it. No distortion of lower symmetry was looked for, except any that an order of spins or orbitals brings, so the crystal may be unstable against one.", "The hull is built from a list of measured and predicted phases of these elements, in the same method. Most of those were relaxed by a learned potential and then loosely by DFT, which in a few left the potential's cell as it was.", "The formation energy leaves out zero-point energy, which matters with so much hydrogen.", "A label such as Cs1 counts that element's sites, in the structure's order.", "The formation energy is relative to bcc Cs, H₂ molecules and F₂ molecules.", "Our list of phases has no other structure of this formula, so none was compared.", "The gap in r²SCAN+rVV10 is typically 20 to 30% too narrow, by our tests."], "structure": {"cell": {"a": 7.616, "b": 13.192, "c": 7.61, "beta": 109.51}, "sites": [["Cs", "4i", 0.2585, 0, 0.7425], ["Cs", "8j", 0.2432, 0.3382, 0.7449], ["H", "2a", 0, 0, 0], ["H", "4g", 0, 0.3314, 0], ["H", "4h", 0, 0.1661, 0.5], ["F", "2d", 0, 0.5, 0.5]], "relaxed_in": "r²SCAN+rVV10", "before_relaxation": {"source": "a calculated one from the Alexandria database", "space_group": "C2/m", "cell": {"a": 7.801, "b": 13.488, "c": 7.798, "beta": 109.46}, "sites": [["Cs", "4i", 0.256, 0, 0.7426], ["Cs", "8j", 0.2448, 0.3371, 0.7472], ["H", "2a", 0, 0, 0], ["H", "4g", 0, 0.3329, 0], ["H", "4h", 0, 0.1664, 0.5], ["F", "2d", 0, 0.5, 0.5]]}}, "values": {"formation_energy_eV_per_atom": -0.729, "energy_above_hull_meV_per_atom": 8, "cohesive_energy_eV_per_atom": 2.17, "band_gap_eV": 2.83, "gap_is_direct": true, "least_direct_gap_eV": 2.83, "density_g_per_cm3": 3.79, "volume_Å3_per_atom": 30.03, "magnetic_order": "none", "dimensions_of_bonding": 3, "is_polar": false, "nearest_neighbours_Å": {"Cs–F": 3.01, "Cs–H": 3.1}, "neighbours": {"Cs1": "1 F at 3.01 Å and 5 H (2 at 3.11, 2 at 3.12 and 1 at 3.21 Å) [CsFH₅ octahedron]", "Cs2": "1 F at 3.03 Å and 5 H (2 at 3.10, 2 at 3.12 and 1 at 3.17 Å) [CsFH₅ octahedron]", "H1": "6 Cs (4 at 3.10 and 2 at 3.21 Å)", "H2": "6 Cs (2 at 3.10, 2 at 3.12 and 2 at 3.17 Å)", "H3": "6 Cs (2 at 3.11 and 4 at 3.12 Å)", "F": "6 Cs (2 at 3.01 and 4 at 3.03 Å)"}, "lowest_mixture_of_other_formulas": [{"formula": "CsH", "space_group": "Pm-3m", "share_of_atoms": 0.833, "formation_energy_eV_per_atom": -0.3, "structure_is_from": "the Materials Project"}, {"formula": "CsF", "space_group": "Fm-3m", "share_of_atoms": 0.167, "formation_energy_eV_per_atom": -2.919, "structure_is_from": "the Materials Project"}], "energy_above_that_mixture_meV_per_atom": 8}, "notes_on_the_results": {"notes": ["The CsH in the mixture lies 7 meV per atom below a measured form, which is in space group Fm-3m (COD 9008622).", "The relaxed crystal is itself among the listed phases, one from Alexandria.", "No moments survive from a start with parallel spins.", "The band gap is direct, at Γ. The conduction bands are as low at the zone-boundary point k = (0.5, 0.5, −0.5), to within 0.01 eV. Here k is in the reciprocal axes of the conventional cell."], "on_the_method": {"known_error": "On compounds with a large volume per atom in our tests, it missed measured formation enthalpies by 0.06 eV per atom and volumes by 1.7% on average. Its competing phases and elements may have used any of our builds. Put on one zero, their energies agreed within 0.13 meV per atom in nine of ten, but about one magnetic run in fifty ended in another state."}}, "run_times": {"relaxation_and_ground_state": ["The learned potential PET-MAD, first guess at the structure, which DFT may not use (12 atoms): 11 s on 4 vCPUs (AMD EPYC).", "r²SCAN+rVV10 single point (12 atoms, 3×3×3 k-mesh, spin-polarised): 14 s on 4 vCPUs (Intel Xeon).", "r²SCAN+rVV10 single point (12 atoms, 5×5×5 k-mesh): 4 s on 16 vCPUs (AMD EPYC).", "r²SCAN+rVV10 relaxation (12 atoms, 3×3×3 k-mesh, 6 steps): 7 s on 16 vCPUs (AMD EPYC).", "r²SCAN+rVV10 single point with band energies, 2 runs (12 atoms, 3×3×3 k-mesh): 5 s (bands at 34 k-points) and 7 s (bands at 72 k-points) on 16 vCPUs (AMD EPYC).", "r²SCAN+rVV10 single point with band energies (12 atoms, 3×3×3 k-mesh, bands at 15 k-points): 9 s on 4 vCPUs (AMD EPYC).", "Together these used 8.4 vCPU-minutes."]}}